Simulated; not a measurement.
{"formula": "Sr2Sc2O5", "space_group": "P4/mmm", "property": "spin–orbit splittings at the band edges", "method": {"name": "r²SCAN with spin–orbit coupling", "program": "dft", "known_error": "In our tests on 11 semiconductors with no atom heavier than tellurium, r²SCAN's split-off energies were typically 5% under the measured ones (in Carrier and Wei, arXiv:cond-mat/0403409), while its gaps are usually too narrow, and its spin splittings have had only one test against measurement (Sakano et al., arXiv:1205.3005)."}, "notes": ["The bands, and so the gap, were made self-consistent with spin–orbit coupling, with no atom moved.", "The crystal has an inversion, which with time reversal keeps every level twofold, so no band's spins are split.", "The remaining notes are on the crystal's structure and ground state.", "The gap in r²SCAN is typically 20 to 30% too narrow, by our tests."], "values": {"r²SCAN_gap_without_the_coupling_eV": 2.48, "r²SCAN_gap_with_the_coupling_eV": 2.48, "valence_top_at": "M", "conduction_bottom_at": "M", "valence_spin_splitting_meV": 0, "valence_spin_splitting_coefficient_α_eV_Å": 0, "conduction_spin_splitting_meV": 0, "conduction_spin_splitting_coefficient_α_eV_Å": 0}, "structure": {"cell": {"a": 4.071, "c": 7.832}, "sites": [["Sr", "1a", 0, 0, 0], ["Sr", "1b", 0, 0, 0.5], ["Sc", "2h", 0.5, 0.5, 0.2496], ["O", "1c", 0.5, 0.5, 0], ["O", "4i", 0, 0.5, 0.2913]], "relaxed_in": "r²SCAN", "starting_structure": "a calculated one from the Alexandria database"}, "ground_state": {"method": "r²SCAN", "program": "dft", "energy_above_hull_meV_per_atom": 89, "magnetic_order": "none"}, "notes_on_the_results": {"notes": ["Without the coupling, neither edge is a threefold level that lies clear of the other bands, so no split-off energy is given."]}, "run_times": {"this_property": ["r²SCAN+SOC single point with band energies (9 atoms, 64 k-points, with a search for the band edges over many further k-points): 11 s on 16 vCPUs (AMD EPYC)."]}}